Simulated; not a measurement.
{"formula": "LaNi12", "space_group": "I4/mmm", "property": "plasma frequency and Fermi velocity", "method": {"name": "r²SCAN", "program": "The DFT code and BoltzTraP2 26.3.1", "known_error": "In our tests on 28 metals, its plasma frequencies missed the measured ones by 13% in the median and were mostly too high, most of all in the magnets Fe and FeSn, at 1.7 and 2.6 times the measured."}, "notes": ["BoltzTraP2 interpolated the bands from 527 irreducible k-points. The sums over the Fermi surface are at 300 K, without spin–orbit coupling. The plasma frequency is Drude's, unscreened. All electrons are taken to have one mean free path λ, which isn't calculated. Correlations that make electrons heavier are left out.", "These are the figures of the magnetic order that is given, and can change much with that order.", "The remaining notes are on the crystal's structure and ground state.", "r²SCAN can give a metal moments that are too large, or that the real one lacks, and can choose the wrong order."], "caution": "The crystal's structure or ground state is in some doubt; see the notes after the results.", "values": {"plasma_frequency_eV": 3.46, "rms_fermi_velocity_1e5_m_per_s": 2.29, "resistivity_times_mean_free_path_1e-16_ohm_m2": 14.4, "lowest_plasma_frequency_eV": 3.29, "highest_plasma_frequency_eV": 3.78, "resistivity_times_mean_free_path_along_best_axis_1e-16_ohm_m2": 12.7, "resistivity_times_mean_free_path_along_worst_axis_1e-16_ohm_m2": 15.4, "spin_polarisation_of_current_percent": 73}, "structure": {"cell": {"a": 8.26, "c": 4.665}, "sites": [["La", "2a", 0, 0, 0], ["Ni", "8f", 0.25, 0.25, 0.25], ["Ni", "8i", 0.3573, 0, 0], ["Ni", "8j", 0.2643, 0.5, 0]], "relaxed_in": "r²SCAN", "starting_structure": "a calculated one from the Alexandria database"}, "ground_state": {"method": "r²SCAN", "program": "dft", "energy_above_hull_meV_per_atom": 59, "magnetic_order": "ferromagnetic"}, "notes_on_the_results": {"notes": ["The plasma frequency is 3.29 eV in the ab plane and 3.78 along c, with a root mean square of 3.46.", "The resistivity times λ is 15.4 × 10⁻¹⁶ Ω m² in the ab plane and 12.7 along c, with a harmonic mean of 14.4.", "The mean plasma frequency is 3.22 eV for the majority spin and 1.28 eV for the minority spin, which add in squares. In these sums the two spins have 0.17 and 0.90 states per eV and atom, with root-mean-square velocities of 5.40 and 0.92 × 10⁵ m/s. With one relaxation time, the current's spin polarisation is 73%, in favour of the majority spin.", "The remaining notes are on the crystal's structure and ground state.", "In its magnetic order, a distortion shifts atoms by up to 0.02 Å, which is averaged out in the structure that is given."]}, "run_times": {"this_property": ["r²SCAN single point with band energies, 6 runs (13 atoms, 648 k-points, spin-polarised): from 36 s (bands at 181 k-points) to 82 s (bands at 263 k-points) on 16 vCPUs, summing to 5.6 min.", "BoltzTraP2, band interpolation and Boltzmann transport, 3 runs (13 atoms, 22 bands): from 10 s (75 irreducible k-points) to 13 s (181 irreducible k-points) on 4 vCPUs (AMD EPYC), summing to 34 s.", "Together these used 92 vCPU-minutes."]}}